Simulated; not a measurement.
{"formula": "YMoB4", "space_group": "Pbam", "property": "point defect", "of": {"defect": "Si on B's site", "site": ["B", "4h", 0.2141, 0.8142, 0.5]}, "method": {"name": "r²SCAN supercell at one k-point, searched from several starting structures in PBEsol, corrected for its size, and set against HSE06's band edges", "program": "VASP 6.6.1, with our DFT code for the band edges and the permittivity, and pydefect 0.10.1 for the correction"}, "notes": ["Aligned by the mean electrostatic potential, HSE06's valence-band top lies 0.25 eV below r²SCAN's, and its conduction-band bottom 0.04 eV below r²SCAN's, whose gap is 0.32 eV with the supercell's settings. Unless it is said below, a deep level stays put while those edges move, so its depth changes by that edge's shift.", "Only the nearest neighbours are listed, so longer bonds may be left out.", "The remaining notes are on the crystal's structure and ground state.", "In an intermetallic compound, boride, carbide or silicide of a transition metal, the gap in r²SCAN can be too wide as well as too narrow."], "caution": "Some of these results are doubtful; see the notes after them.", "values": {"host_band_gap_eV": 0.53, "stable_charges": [1, 0], "transition_levels": [{"charges": "+1/0", "above_valence_band_eV": 0.52, "below_conduction_band_eV": 0.01, "kind": "shallow donor"}], "formation_energy_with_fermi_level_at_valence_band_top_eV": {"+1": 0.6, "0": 1.12}, "formation_energy_with_fermi_level_in_mid_gap_eV": 0.86, "growth_for_these_energies": {"favours_the_defect": "most", "chemical_potentials_from_elements_at_0_K_eV": {"Si": -0.33, "B": -0.46}, "in_equilibrium_with": ["solid YB₄ from the Materials Project", "solid MoSi₂ from the Materials Project", "solid YSi from the Materials Project"]}}, "structure": {"cell": {"a": 6.024, "b": 11.638, "c": 3.623}, "sites": [["Y", "4g", 0.1272, 0.1496, 0], ["Mo", "4g", 0.1285, 0.417, 0], ["B", "4h", 0.0241, 0.6933, 0.5], ["B", "4h", 0.1138, 0.5473, 0.5], ["B", "4h", 0.1339, 0.9682, 0.5], ["B", "4h", 0.2141, 0.8142, 0.5]], "relaxed_in": "r²SCAN", "starting_structure": "a measured one from the Crystallography Open Database"}, "ground_state": {"method": "r²SCAN", "program": "our DFT code", "energy_above_hull_meV_per_atom": 0, "magnetic_order": "none"}, "notes_on_the_results": {"notes": ["Charges from +1 to −1 were calculated, in a supercell of 96 atoms whose images lie 9.4 Å apart. There, at one mean-value k-point, away from Γ, VASP relaxed twelve defect structures with PBEsol, and then, with r²SCAN, the best at each charge that the defect held. A relaxation stops, often at its first step in the second functional, once it is predicted to gain under 4 meV more in the first or 8 meV in the second, and that gain is counted. One that runs out of steps may have up to 50 meV left. The size correction (after Kumagai and Oba) uses a static permittivity of 29 to 34 by axis, from our DFT code's perturbation theory with r²SCAN. That functional gives this crystal a direct gap of only 0.46 eV, so the permittivity is a rough one, from a coarse k-mesh that avoids the points of high symmetry. Of three sites it is on the one that is lowest at a charge of +1, by 0.30 and 1.32 eV in PBEsol. Its other charges were started only there, and on another site its levels may differ. Of the four sites that B has, only three were calculated.", "The level (+1/0) is shallow: no deeper state of its electron was found by a search that began in PBEsol, and a hydrogen-like model with a calculated band mass of 0.49 free-electron masses binds it by under 0.01 eV.", "At a charge of +1, it has 3 B at 1.95 to 2.03 Å, where B had 3 B at 1.81 to 1.87 Å.", "At a charge of −1 the extra electrons spread widely from each of the search's usual starting structures that settled in PBEsol, whose conduction band lies too low. So four distorted starting structures were relaxed again at a k-point where that band lies 0.14 eV higher. None gave a settled structure with those electrons localised in the gap. A DX centre isn't ruled out."], "on_the_method": {"known_error": "Twenty donors' levels were 0.15 eV from measured ones on average, but the seven deeper than 0.1 eV were 0.4 off and the worst 1.4; formation energies were 0.5 eV off for Schottky and Frenkel pairs, nearly all in halides, and a like calculation of neutral oxygen vacancies was 0.8 eV off."}}, "run_times": {"this_property": ["Our DFT code, r²SCAN single point (24 atoms, 32 k-points): 6 s on 4 vCPUs (AMD EPYC 9R45).", "Our DFT code, HSE06 single point with band energies (24 atoms, 64 k-points, bands at 6 k-points): 3.3 min on 16 vCPUs (Intel Xeon).", "Our DFT code, r²SCAN single point with band energies (24 atoms, 72 k-points, bands at 4 k-points): 10 s on 4 vCPUs (AMD EPYC).", "Our DFT code, r²SCAN DFPT permittivity and Born charges with their ground state (24 atoms, 30 k-points): 3.0 min on 16 vCPUs (Intel Xeon).", "Our DFT code, r²SCAN DFPT Γ-point phonons with their ground state (24 atoms, 30 k-points): 32 min on 16 vCPUs (Intel Xeon).", "pydefect, finite-size charge corrections, 11 runs: 2 to 4 s each on 4 vCPUs, summing to 27 s.", "Its runs, timed or not, include those on the perfect crystal, and any on an element, but not those behind its hull of competing phases."]}}